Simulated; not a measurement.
{"formula": "CaLaY2", "space_group": "R-3m", "property": "magnetic ground state among collinear orders", "method": {"name": "r²SCAN", "program": "dft", "known_error": "On metals with no moment on V to Ni or in an f shell in our tests, it told rightly whether a magnet has a net moment or is an antiferromagnet in 4 of 7, gave moments to 7 of 18 that have no magnetic order, and made weak magnets' moments several times too large. Its competing phases and elements may have used any of our builds. Put on one zero, their energies agreed within 0.13 meV per atom in nine of ten, but about one magnetic run in fifty ended in another state."}, "notes": ["The moments are spins alone, and a site's is that within a sphere whose radius is about 0.4 of its atom's shortest bond."], "caution": "Some of these results are doubtful; see the notes after them.", "structure": {"cell": {"a": 3.697, "c": 36.749}, "sites": [["Ca", "3a", 0, 0, 0], ["La", "3b", 0, 0, 0.5], ["Y", "6c", 0, 0, 0.2468]], "relaxed_in": "r²SCAN", "starting_structure": "a calculated one from the Alexandria database"}, "values": {"magnetic_order": "ferromagnetic", "kind_of_order_is_decided_in_this_method": false, "net_moment_μB_per_formula_unit": 0.44, "magnetisation_T": 0.035, "site_moments_μB": {"La": -0.04, "Y": 0.14}, "spin_polarisation_at_fermi_level_percent": -24, "list_of_orders": [{"order": "parallel spins", "energy_meV_per_magnetic_atom": 0}, {"order": "no moments", "energy_meV_per_magnetic_atom": 7.2}]}, "ground_state": {"method": "r²SCAN", "program": "dft", "energy_above_hull_meV_per_atom": 84}, "notes_on_the_results": {"notes": ["By their coarse meshes of k-points, the list's energies can be several meV off.", "The polarisation is averaged over about 0.1 eV, and is negative since it favours the minority spin.", "The magnetic order is undecided, since a rougher run with opposed spins, which are slight within the atomic spheres, ended near or below parallel spins and wasn't followed up. The values are for the lowest of the other states. DFT often gives a metal weak moments that the real one lacks, so this one's may not be real.", "No state is clearly lower than this one, of those found from seven collinear starts. The list's distances and energies, per Y, are from rougher runs with fewer k-points, on the structure relaxed from parallel spins. With the two compared states relaxed and with the full k-points, the best other state lies 9.2 meV per Y higher. One rougher run, whose opposed spins are slight within the atomic spheres, ended 1.8 meV per Y above parallel spins, and isn't counted among the other states. So parallel spins may lead by less or not at all."]}}